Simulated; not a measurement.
{"property": "XPS core-level shifts at a defect", "host": "wurtzite GaN", "formula": "GaN", "space_group": "P6_3mc", "defect": "B on a site of Ga", "symbol": "B_Ga(0)", "charge": 0, "series": ["Core-level shifts of the host's atoms around a guest on a site of Ga in wurtzite GaN"], "method": "Every value is calculated by DFT, and not measured, in the plane-wave PAW program VASP 6.6.1. The cell has 156 sites, on a lattice from r²SCAN in our DFT code, with one mean-value k-point, a cutoff of 410 eV, a finer grid for the density than usual and the PAW files B_GW, Ga_d_GW and N. The start is the lowest state of this charge in an earlier search of many sites, shapes and spins, in r²SCAN and HSE06. Its relaxation is in the meta-GGA r²SCAN, as a closed shell. That state's bonds, charges and core levels are used to choose at most three atoms, within 5.5 Å of the defect. On that structure, r²SCAN, the screened hybrid HSE06 and the GGA PBEsol give each one's binding energy as the difference of two total energies (ΔSCF), without and with a whole core hole. Its electron leaves the cell, the valence electrons relax, and the atoms and the other core electrons are held. The hole has no spin, and there is no spin–orbit coupling. Such an energy holds a constant of the PAW file, so only its shift is given, from a reference in the same supercell. Our own code aligns each cell with the perfect one by its far atoms' core levels, and takes out the potential of a charged defect's images, as Kumagai and Oba's point charges (Phys. Rev. B 89, 195205) in the crystal's calculated static permittivity. Bader charges are from critic2, with the smooth valence density summed in the whole density's basins, so they can differ from all-electron ones. The warm-ups start from neutral atoms' density, which in a charged cell draws a harmless warning from VASP's mixer (BRMIX).", "definitions": "A positive shift is to a higher binding energy. It's that between two peaks of one sample, with one Fermi level, in the limit of few defects. A defect that moves the Fermi level also moves all the peaks together, which isn't counted. A charged defect's own potential is counted, with no screening by free carriers or by a nearby defect of the other sign. The initial-state part is from the Kohn–Sham core level in the ground state, and the screening part is the rest, which is negative where the electrons screen the hole better than at the reference. The final state is the one that an SCF with a closed shell reached, and there are no satellites, widths or intensities. Few atoms lie beside a dilute defect, so a shift doesn't show that its peak could be seen. A small v is a vacancy.", "lab_check": "This method missed its lab check, whose mark was a mean miss of 25%. On 36 shifts of a host's atom with one or two known bonds changed, r²SCAN's mean miss was 0.63 eV, or 56% of the measured shifts' mean size (59% in HSE06 and 52% in PBEsol). Of the 34 that were measured at 0.3 eV or more, it gave 33 the right sign and 1 almost no shift, but it gave the smaller shift of Si–H in silicon the wrong sign. All are lines of O, C, Si, Ge or As, so no metal's line was checked, and none was measured at a lone defect in a bulk crystal. They are of the same bond at a surface, at an interface or in a film, where its strain, screening and charge differ. Our shift was too large in 13 of the 14 where our defect was charged (mostly O–H), and too small in 15 of the 22 where it was neutral. On 6 shifts between two forms of a guest, mostly in heavily doped or implanted samples, r²SCAN's mean miss was 2.55 eV (89%), with every sign right. Most of that miss is from two shifts in SiO₂ between forms of opposite charge, which it made about 2.5 times too large.", "known_error": "In our tests in r²SCAN, a cell about twice as large moved 35 shifts at 16 charged defects by a mean 0.02 eV (1.5% of their mean size) and at most 0.08, and 12 shifts at 6 neutral ones by a mean 0.04 eV (6%) and at most 0.15, at a deep defect in silicon. A cutoff of 600 eV with harder PAW files for the light elements moved 20 shifts by a mean 0.01 eV (0.7%). Like atoms' core levels in the perfect cells differ by up to 0.04 eV, and mostly by under 0.01, so a shift of under 0.1 eV means little. Searching 61 defects again, with three times the random moves, found a lower state at 7 of their 183 stable charges (4%).", "notes": ["B's own line isn't given, as this defect is the reference for B's other forms in this crystal."], "lines": [{"line": "N 1s", "atom": "N2", "which": "the N whose bonds the defect changes most, or one of several such, which is on or near a site of its own, 1.7 Å from the nearest part of the defect", "neighbours_in_r²SCAN": "1 B at 1.66 Å and 3 Ga at 2.00 Å", "Bader_charge_in_r²SCAN_e": -1.73, "against": "the line of N in the perfect crystal", "shift_eV": {"r²SCAN": 0.19, "HSE06": 0.2, "PBEsol": 0.2}, "agreement_between_methods": "The three methods agree on the sign. They span 0.01 eV, or 5% of their mean size.", "parts_in_r²SCAN_eV": {"initial_state": 0.22, "screening": -0.03}, "alignment_and_images_included_in_r²SCAN_eV": -0.06, "reference_sites_in_r²SCAN": [{"neighbours": "4 Ga at 1.95 Å", "Bader_charge_e": -1.61}]}, {"line": "N 1s", "atom": "N18", "which": "of the N at and around the defect, the one with the largest negative initial-state shift, which is on or near a site of its own, 3.3 Å from the nearest part of the defect", "neighbours_in_r²SCAN": "4 Ga at 1.93 to 1.94 Å", "Bader_charge_in_r²SCAN_e": -1.61, "against": "the line of N in the perfect crystal", "shift_eV": {"r²SCAN": -0.1, "HSE06": -0.11, "PBEsol": -0.09}, "agreement_between_methods": "The three methods don't settle the sign, as at least one is within 0.1 eV of zero. They span 0.02 eV.", "parts_in_r²SCAN_eV": {"initial_state": -0.15, "screening": 0.05}, "alignment_and_images_included_in_r²SCAN_eV": -0.06, "reference_sites_in_r²SCAN": [{"neighbours": "4 Ga at 1.95 Å", "Bader_charge_e": -1.61}]}], "structure_in_r²SCAN": {"shape": "One B lies on a 4-fold site of Ga, with 4 N at 1.66 to 1.68 Å.", "largest_force_eV_per_Å": 0.02, "triplet_above_the_closed_shell_at_this_structure_and_k_point_eV": 3.12, "nearest_and_most_shifted_atoms": {"columns": "atom, x, y and z (Å from the defect's middle), Bader charge (e), and initial-state shift (eV; Ga 2p and N 1s) from its own site in the perfect crystal, or for one of the defect's own atoms from its reference", "rows": ["B1 0.000 0.000 0.000 +2.17 –", "N2 1.354 0.782 -0.550 -1.73 +0.22", "N3 -1.358 0.782 -0.549 -1.73 +0.22", "N4 0.000 -1.570 -0.550 -1.72 +0.22", "N5 0.001 -0.001 1.677 -1.72 +0.17", "Ga6 1.559 0.899 2.519 +1.60 +0.05", "Ga7 -1.557 0.898 2.520 +1.60 +0.05", "Ga8 0.003 -1.801 2.520 +1.60 +0.06", "Ga9 3.101 -0.017 0.001 +1.60 +0.07", "Ga10 1.541 0.889 -2.540 +1.60 +0.07", "Ga11 -3.102 -0.016 0.005 +1.60 +0.07", "Ga12 -1.544 0.890 -2.539 +1.60 +0.07", "Ga13 1.536 2.697 0.000 +1.60 +0.08", "Ga14 -1.543 2.695 0.003 +1.60 +0.08", "Ga15 -0.002 -1.787 -2.540 +1.60 +0.07", "Ga16 1.564 -2.684 0.001 +1.60 +0.08", "Ga17 -1.562 -2.686 0.004 +1.60 +0.08", "N18 -0.002 -0.004 -3.270 -1.61 -0.15"]}, "primitive_cell_Å": ["3.1839 0.0000 0.0000", "-1.5920 2.7574 0.0000", "0.0000 0.0000 5.1846"], "supercell_matrix": [[3, -1, 1], [-2, -3, 2], [1, -2, -2]], "nearest_image_Å": 12.6}, "run_times": ["r²SCAN relaxation in VASP, with core levels and a triplet's single point (156 atoms): 773 s on 16 vCPUs (AMD EPYC).", "r²SCAN relaxation of the perfect cell in VASP, with core levels (156 atoms): 701 s on 16 vCPUs (AMD EPYC).", "r²SCAN single point in VASP, and its Bader charges in critic2, 2 runs (156 atoms): 518 to 605 s each on 16 vCPUs (AMD EPYC).", "r²SCAN single points without a core hole and with each, in VASP, from a semilocal warm-up, 2 runs (156 atoms): 970 to 1,099 s each on 16 vCPUs (AMD EPYC).", "HSE06 single point without a core hole, in VASP, from a semilocal warm-up, 2 runs (156 atoms): 2,788 to 3,015 s each on 16 vCPUs (AMD EPYC).", "HSE06 single point with a core hole, in VASP, from a semilocal warm-up, 3 runs (156 atoms): 1,786 to 2,409 s each on 16 vCPUs (AMD EPYC, Intel Xeon).", "PBEsol single points without a core hole and with each, in VASP, from a semilocal warm-up, 2 runs (156 atoms): 486 to 936 s each on 16 vCPUs (AMD EPYC).", "PBEsol single point without a core hole, in VASP, from a semilocal warm-up (156 atoms): 181 s on 16 vCPUs (Intel Xeon)."]}